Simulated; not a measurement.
{"case": "Na as an interstitial at the interface of SiO₂ on Si(001), graded model", "method": "The results below are calculated by density functional theory, and not measured. Each follows the name of its functional. The learned potential PET-MAD relaxed 231 starting structures. From its lowest, the roomiest holes and displacements of the best, r²SCAN in our DFT code (PAW, 500 eV, Gaussian smearing of 0.1 eV) relaxed 39 to 0.02 eV/Å on a shifted 3×3 k-mesh, and gave the listed sites' values on 6×6. The slab has a dipole correction. Its two ends are held, at the distance that PET-MAD's relaxation or else the clean cell gave, unless r²SCAN's stress across it was over 0.3 GPa and so reset that. HSE06, also in our DFT code, ran on the whole cell at r²SCAN's structures. Its value is its difference from r²SCAN on 3×3, added to r²SCAN's. Taking that on 2×2 instead moves the energies and shifts that are given by up to 0.05 eV. For the lower density, only each region's lowest site, and any undistorted rival of a distorted one, were relaxed again by r²SCAN in a wider cell, with spin where they had it and values on 2×2. The meshes leave a change of under about 0.03 eV between the densities unresolved. A site has spin only where a moment is given. Nothing has spin–orbit coupling.", "check_against_measurements": "This method failed its check against measurements: at Si/SiO₂, r²SCAN missed six segregation energies from silicon's interior by 0.46 eV (root mean square), binding all five donors and acceptors 0.4 to 0.5 eV too weakly, and HSE06 did no better. Four energies that involve the oxide's interior put the dopant 2.5 to 4.6 eV too high there, and five potential steps missed measured changes in the band offset, mostly at unknown densities of dopant, by 1.06 eV, against 0.64 eV for guessing no change. No measurement tested the offsets themselves, which site is lowest, or any interface but SiO₂ on Si and on SiC.", "numerical_checks": "In 13 cases at insulators, r²SCAN single points in VASP came within 0.06 eV of our DFT code's for one segregation energy each and any shift, and a finer k-mesh moved those by up to 0.03 eV. A longer search found one lower site for that energy, of N by 0.18 eV, and a form of Se in Si that only a dense sheet can take.", "limits": "This is one ordered interface at 0 K, with one dopant atom in each cell. It has no steps, dislocations, vacancies, clusters or second phases, which can dominate a real sample, and nothing tests whether so much of the dopant would dissolve.", "interface": "Calculated figures here are r²SCAN's, unless another method is named. The slab has 30 Å of Si(001), at r²SCAN's lattice constant (a = 5.444 Å), under 15 Å of SiO₂. The oxide is one small network of SiO₄ tetrahedra, of about 2.1 g/cm³ on average, which stands in for the glass but repeats with the cell. The middle of its widest cage is about 3.1 Å from the nearest atom. No bond dangles, and hydrogen closes both outer faces. The cell has four Si atoms that bond both to O and to the semiconductor, with which they are counted. They lie over 2.4 Å of height, and of them one has one O neighbour, two have two O neighbours and one has three O neighbours. One O atom bridges two of them. It is from 256 networks that were annealed by switching bonds under a model of springs. Of the denser ones with this bonding, the learned potential PET-MAD picked and annealed four of low energy, and r²SCAN's energies chose among those. A real interface has many local structures, and this is only one. It was relaxed in r²SCAN with its top free, and its outer atoms at both ends are held from then on. Two dozen coolings of 3 ps with PET-MAD, which began at 700 to 1900 K, all returned to it.", "definitions": "The segregation energy is that of the cell with Na on the lowest site found at the interface, less that with it on the lowest found in one side's interior, both as an interstitial. It is negative where the dopant prefers the interface, which reaches from about 3.1 Å under the boundary to 3.5 Å over it. The boundary is the height at which Si, below, meets SiO₂. The energies in sites count from that lowest site at the interface. Every cell is neutral and has one dopant, so in an interior too the dopants form a sheet. Its carriers can pass to the other side, 1 to 2 nm away, so that reference isn't a bulk crystal's at a set Fermi level. The shift, or potential step, is the rise that the dopant gives to the bands of SiO₂ against those of Si, from the electrostatic potential at each side's deep atoms. Na was also tried in place of O or Si, with DFT only where the potential put that near the lowest. Sites that replace different atoms are compared at the chemical potentials that the crystals Si and SiO₂ set, which is the oxygen-poor limit, with silica or germania in the quartz form.", "warnings": ["Some of these results are doubtful; see the notes after them."], "dopant_density_in_1e14_per_cm2": 1.69, "segregation_energy_eV": {"from the interior of Si": {"r2SCAN": -2.64, "HSE06": -2.6}, "from the interior of SiO₂": {"r2SCAN": null, "HSE06": null}}, "potential_step_eV": {"r2SCAN": -1.99, "HSE06": -2.01}, "lowest_site_at_the_interface": {"relaxed_in": "r2SCAN", "place": "the interface", "sort": "as an interstitial", "height_over_the_boundary_A": 1.2, "neighbours": "4 O at 2.30 to 2.51 Å"}, "partition_energy_eV": {"inside SiO₂ less inside Si": {"r2SCAN": null, "HSE06": null}}, "at_a_lower_density_in_r2SCAN": {"dopant_density_in_1e14_per_cm2": 0.42, "segregation_energy_eV": {"from the interior of Si": -2.94, "from the interior of SiO₂": null}, "potential_step_eV": -0.88, "neighbours_at_the_interface": "3 O at 2.35 to 2.52 Å"}, "sites": [{"relaxed_in": "r2SCAN", "place": "the interior of Si", "sort": "as an interstitial", "height_over_the_boundary_A": -13.4, "neighbours": "10 Si at 2.50 to 2.81 Å", "counts_as_the_interface": false, "energy_eV": {"r2SCAN": 2.64, "HSE06": 2.6}}, {"relaxed_in": "r2SCAN", "place": "the interface", "sort": "as an interstitial", "height_over_the_boundary_A": 1.2, "neighbours": "4 O at 2.30 to 2.51 Å", "counts_as_the_interface": true, "energy_eV": {"r2SCAN": 0.0, "HSE06": 0.0}, "potential_step_eV": {"r2SCAN": -1.99, "HSE06": -2.01}}, {"relaxed_in": "r2SCAN", "place": "the interior of SiO₂", "sort": "as an interstitial", "height_over_the_boundary_A": 9.9, "neighbours": "3 O at 2.47 to 2.81 Å", "counts_as_the_interface": false, "energy_eV": {"r2SCAN": 1.31}, "raises_the_upper_ends_levels_against_the_lowers_by_eV": {"r2SCAN": -2.67}}], "change_in_an_electrons_potential_energy": {"about": "In r²SCAN, with the dopant on that lowest site: the median over the other atoms in slices of 4 Å, against the deep atoms of Si.", "height_over_the_boundary_A": [-29, -26, -22, -17, -13, -10, -7, -2, 2, 6, 10, 14], "eV": [0.01, 0.01, 0.0, -0.02, -0.06, -0.12, -0.25, -0.61, -1.7, -1.98, -1.99, -1.99]}, "why_null": ["For r²SCAN's segregation energy from SiO₂, HSE06's segregation energy from SiO₂, r²SCAN's partition energy, HSE06's partition energy and the lower density's energy from SiO₂: inside SiO₂ the dopant trades charge with Si, so that its energy there is largely that of charging the slab, and depends on its depth."], "structures": {"about": "Cartesian positions in Å, both relaxed in r²SCAN. The doped one has the lowest site at the interface, and began from PET-MAD's relaxed structure. Atoms count from 1.", "cell": [[7.6995, 0.0, 0.0], [0.0, 7.6995, 0.0], [0.0, 0.0, 59.8779]], "boundary_z": 37.13, "held_atoms": [81, 82, 83, 84, 85, 86, 87, 88, 89, 90, 91, 92, 93, 94, 95, 96, 101, 103, 118, 119, 120, 121, 125, 127, 134, 141, 150, 156, 159], "clean": ["Si 2.568 6.388 47.371", "Si 4.030 1.431 51.737", "Si 6.597 5.967 43.542", "Si 6.561 5.600 51.780", "Si 5.787 2.005 34.659", "Si 5.857 5.680 34.618", "Si 1.823 2.038 34.635", "Si 1.973 5.717 34.680", "Si 5.777 3.834 33.173", "Si 5.808 0.004 33.382", "Si 1.896 0.014 33.392", "Si 1.933 3.883 33.189", "Si 3.851 3.862 31.847", "Si 3.850 0.024 32.026", "Si 0.005 7.698 31.972", "Si 0.009 3.863 31.849", "Si 3.856 1.898 30.569", "Si 3.845 5.834 30.579", "Si 0.018 1.902 30.561", "Si 7.693 5.812 30.549", "Si 5.783 1.913 29.209", "Si 5.764 5.813 29.202", "Si 1.937 1.907 29.198", "Si 1.928 5.809 29.204", "Si 5.772 3.861 27.868", "Si 5.777 0.014 27.820", "Si 1.929 0.007 27.816", "Si 1.933 3.859 27.865", "Si 3.853 3.858 26.494", "Si 3.854 0.010 26.463", "Si 0.002 0.010 26.465", "Si 0.002 3.861 26.503", "Si 3.851 1.941 25.117", "Si 3.854 5.776 25.119", "Si 0.001 1.944 25.123", "Si 0.002 5.775 25.122", "Si 5.777 1.939 23.759", "Si 5.778 5.777 23.758", "Si 1.925 1.939 23.759", "Si 1.927 5.778 23.760", "Si 5.777 3.857 22.392", "Si 5.778 0.008 22.403", "Si 1.926 0.008 22.404", "Si 1.927 3.858 22.393", "Si 3.852 3.857 21.034", "Si 3.852 0.007 21.042", "Si 0.002 0.007 21.040", "Si 0.002 3.857 21.033", "Si 3.852 1.929 19.677", "Si 3.851 5.783 19.677", "Si 0.002 1.930 19.676", "Si 0.002 5.783 19.676", "Si 5.776 1.929 18.315", "Si 5.776 5.781 18.315", "Si 1.927 1.929 18.315", "Si 1.927 5.781 18.315", "Si 5.776 3.855 16.956", "Si 5.776 0.005 16.953", "Si 1.927 0.005 16.953", "Si 1.927 3.855 16.956", "Si 3.851 3.854 15.594", "Si 3.851 0.004 15.593", "Si 0.001 0.004 15.593", "Si 0.001 3.854 15.595", "Si 3.851 1.929 14.233", "Si 3.851 5.778 14.233", "Si 0.001 1.929 14.233", "Si 0.001 5.778 14.233", "Si 5.776 1.928 12.872", "Si 5.776 5.777 12.872", "Si 1.926 1.928 12.872", "Si 1.926 5.777 12.872", "Si 5.775 3.852 11.512", "Si 5.775 0.002 11.512", "Si 1.926 0.002 11.512", "Si 1.926 3.852 11.512", "Si 3.850 3.850 10.153", "Si 3.850 0.000 10.153", "Si 0.001 0.000 10.153", "Si 0.001 3.850 10.153", "Si 3.850 1.925 8.796", "Si 3.850 5.775 8.796", "Si 0.000 1.925 8.796", "Si 0.000 5.775 8.796", "Si 5.775 1.925 7.435", "Si 5.775 5.775 7.435", "Si 1.925 1.925 7.435", "Si 1.925 5.775 7.435", "H 5.775 0.771 6.500", "H 5.775 3.079 6.500", "H 5.775 6.929 6.500", "H 5.775 4.621 6.500", "H 1.925 3.079 6.500", "H 1.925 0.771 6.500", "H 1.925 4.621 6.500", "H 1.925 6.929 6.500", "Si 0.177 2.586 46.601", "Si 3.782 2.265 35.870", "Si 1.968 2.787 40.351", "Si 0.054 5.089 35.896", "Si 3.562 6.149 51.914", "Si 5.222 1.011 42.719", "Si 6.892 2.528 52.227", "Si 1.234 5.495 49.870", "Si 0.532 6.769 38.531", "Si 7.414 2.028 38.225", "Si 2.135 0.528 42.471", "Si 7.648 2.681 35.967", "Si 1.035 5.633 41.309", "Si 4.875 1.760 39.806", "Si 5.565 3.366 44.715", "Si 3.322 1.233 48.821", "Si 3.211 3.492 46.707", "Si 3.588 7.570 38.010", "Si 0.654 2.492 49.526", "Si 0.760 7.583 45.197", "Si 3.961 5.340 35.943", "H 6.819 6.610 52.815", "H 3.142 5.327 53.054", "H 0.042 1.942 53.266", "H 2.922 2.355 52.011", "O 1.807 4.256 40.994", "O 3.630 0.902 42.907", "O 3.693 2.490 47.881", "O 3.697 7.689 52.402", "O 5.963 2.483 38.836", "O 7.405 2.079 50.753", "O 7.341 6.458 44.896", "O 5.580 4.763 43.894", "O 7.361 0.404 38.304", "O 3.516 2.643 39.888", "O 1.212 0.543 43.791", "O 2.082 7.198 38.421", "O 7.496 5.895 50.487", "O 1.323 6.080 48.367", "O 2.015 6.887 45.939", "O 6.767 3.418 45.792", "O 3.627 1.186 37.077", "O 0.258 6.149 39.990", "O 1.409 3.886 49.855", "O 2.456 6.091 50.737", "O 4.260 1.256 50.134", "O 0.161 1.038 46.144", "O 1.773 1.347 49.299", "O 3.419 5.029 47.173", "O 0.106 5.670 37.434", "O 1.650 3.222 46.357", "O 7.663 5.383 42.481", "O 4.461 0.262 39.309", "O 5.377 2.005 52.412", "O 2.099 6.760 41.785", "O 1.592 1.641 41.432", "O 5.844 7.239 42.902", "O 5.568 1.587 41.251", "O 5.809 2.067 43.785", "O 6.939 4.140 52.375", "O 3.506 7.542 48.014", "O 4.115 3.218 45.406", "O 4.997 5.633 51.344", "O 0.955 2.624 39.094", "O 4.197 6.286 37.255", "O 3.854 3.791 36.489", "O 7.491 2.657 48.172"], "doped": ["Si 2.574 6.379 47.372", "Si 4.030 1.431 51.737", "Si 6.619 5.945 43.551", "Si 6.561 5.600 51.780", "Si 5.749 2.021 34.682", "Si 5.813 5.704 34.613", "Si 1.820 2.075 34.666", "Si 1.892 5.758 34.719", "Si 5.749 3.848 33.195", "Si 5.781 0.033 33.400", "Si 1.874 0.054 33.430", "Si 1.887 3.920 33.226", "Si 3.813 3.869 31.882", "Si 3.821 0.035 32.056", "Si -0.014 7.721 31.995", "Si -0.024 3.885 31.875", "Si 3.824 1.910 30.598", "Si 3.821 5.839 30.609", "Si -0.004 1.920 30.584", "Si 7.672 5.834 30.575", "Si 5.756 1.924 29.243", "Si 5.741 5.820 29.235", "Si 1.912 1.916 29.224", "Si 1.906 5.815 29.234", "Si 5.751 3.869 27.898", "Si 5.754 0.023 27.855", "Si 1.907 0.014 27.847", "Si 1.913 3.868 27.893", "Si 3.834 3.864 26.521", "Si 3.833 0.016 26.493", "Si -0.021 0.014 26.497", "Si -0.018 3.865 26.531", "Si 3.834 1.946 25.147", "Si 3.837 5.783 25.149", "Si -0.017 1.947 25.153", "Si -0.016 5.780 25.152", "Si 5.761 1.941 23.789", "Si 5.761 5.781 23.788", "Si 1.908 1.942 23.789", "Si 1.910 5.782 23.791", "Si 5.762 3.860 22.422", "Si 5.763 0.011 22.431", "Si 1.911 0.011 22.432", "Si 1.911 3.861 22.423", "Si 3.837 3.859 21.063", "Si 3.837 0.009 21.070", "Si -0.012 0.009 21.068", "Si -0.012 3.859 21.062", "Si 3.839 1.932 19.705", "Si 3.839 5.785 19.705", "Si -0.010 1.932 19.705", "Si -0.010 5.785 19.704", "Si 5.765 1.931 18.344", "Si 5.765 5.783 18.343", "Si 1.916 1.931 18.343", "Si 1.915 5.783 18.343", "Si 5.767 3.856 16.983", "Si 5.767 0.007 16.981", "Si 1.917 0.007 16.981", "Si 1.917 3.856 16.983", "Si 3.843 3.855 15.621", "Si 3.843 0.005 15.620", "Si -0.007 0.005 15.620", "Si -0.007 3.855 15.622", "Si 3.845 1.930 14.259", "Si 3.845 5.779 14.259", "Si -0.005 1.930 14.260", "Si -0.005 5.779 14.260", "Si 5.770 1.928 12.898", "Si 5.770 5.777 12.898", "Si 1.920 1.928 12.898", "Si 1.920 5.777 12.898", "Si 5.772 3.852 11.538", "Si 5.772 0.003 11.538", "Si 1.922 0.003 11.538", "Si 1.922 3.852 11.538", "Si 3.848 3.850 10.178", "Si 3.848 0.001 10.178", "Si -0.002 0.001 10.178", "Si -0.002 3.850 10.178", "Si 3.850 1.925 8.820", "Si 3.850 5.775 8.820", "Si 0.000 1.925 8.820", "Si 0.000 5.775 8.820", "Si 5.775 1.925 7.459", "Si 5.775 5.775 7.459", "Si 1.925 1.925 7.459", "Si 1.925 5.775 7.459", "H 5.775 0.771 6.525", "H 5.775 3.079 6.525", "H 5.775 6.929 6.525", "H 5.775 4.621 6.525", "H 1.925 3.079 6.525", "H 1.925 0.771 6.525", "H 1.925 4.621 6.525", "H 1.925 6.929 6.525", "Si 0.187 2.575 46.603", "Si 3.769 2.324 35.873", "Si 1.991 2.799 40.350", "Si -0.020 5.096 35.883", "Si 3.562 6.149 51.914", "Si 5.229 0.980 42.735", "Si 6.892 2.528 52.227", "Si 1.234 5.493 49.871", "Si 0.493 6.771 38.535", "Si 7.437 2.032 38.198", "Si 2.150 0.526 42.484", "Si 7.618 2.715 35.955", "Si 1.049 5.631 41.311", "Si 4.872 1.725 39.809", "Si 5.577 3.347 44.715", "Si 3.326 1.226 48.823", "Si 3.219 3.482 46.705", "Si 3.543 7.606 37.981", "Si 0.659 2.489 49.529", "Si 0.767 7.572 45.201", "Si 3.894 5.393 35.875", "H 6.819 6.610 52.815", "H 3.142 5.327 53.054", "H 0.042 1.942 53.266", "H 2.922 2.355 52.011", "O 1.851 4.272 40.998", "O 3.643 0.857 42.960", "O 3.699 2.481 47.880", "O 3.697 7.689 52.402", "O 5.973 2.513 38.881", "O 7.405 2.079 50.753", "O 7.348 6.442 44.910", "O 5.598 4.739 43.887", "O 7.327 0.421 38.419", "O 3.550 2.677 39.886", "O 1.205 0.529 43.790", "O 2.043 7.187 38.404", "O 7.496 5.895 50.487", "O 1.326 6.071 48.366", "O 2.027 6.881 45.938", "O 6.776 3.405 45.793", "O 3.610 1.262 37.140", "O 0.233 6.117 40.003", "O 1.411 3.883 49.862", "O 2.456 6.091 50.737", "O 4.265 1.253 50.135", "O 0.170 1.026 46.151", "O 1.778 1.344 49.304", "O 3.425 5.020 47.173", "O -0.073 5.677 37.496", "O 1.659 3.212 46.353", "O 7.695 5.361 42.499", "O 4.419 0.242 39.320", "O 5.377 2.005 52.412", "O 2.101 6.773 41.770", "O 1.649 1.664 41.455", "O 5.868 7.212 42.900", "O 5.551 1.551 41.261", "O 5.823 2.043 43.791", "O 6.939 4.140 52.375", "O 3.510 7.533 48.019", "O 4.125 3.208 45.404", "O 4.997 5.633 51.344", "O 0.951 2.637 39.127", "O 4.179 6.297 37.283", "O 3.888 3.856 36.564", "O 7.500 2.654 48.172", "Na 5.481 4.695 38.308"]}, "notes_on_the_results": {"warnings": ["The doped cell has a partly filled band. So its step includes the band bending in Si by any carriers that balance the dopant's charge, and isn't a change in the band offset.", "In r²SCAN the segregation energy from Si changes by −0.30 eV at the lower density, so the main value isn't a lone dopant's."]}, "run_times": ["r²SCAN relaxation in our DFT code, 42 runs (163 to 164 atoms): 84 to 1,284 s each on 16 vCPUs (AMD EPYC).", "search of the dopant's sites with the learned potential PET-MAD (163 atoms): 555 s on 16 vCPUs (Intel Xeon).", "r²SCAN single point in our DFT code, 13 runs (2 to 164 atoms): 4 to 302 s each on 16 vCPUs (AMD EPYC).", "HSE06 single point in our DFT code, 3 runs (163 to 164 atoms): 118 to 188 s each on 32 vCPUs (AMD EPYC).", "HSE06 single point in our DFT code, 3 runs (163 to 164 atoms): 116 to 147 s each on 16 vCPUs (AMD EPYC).", "r²SCAN relaxation in our DFT code, 3 runs (652 to 653 atoms): 544 to 2,998 s each on 60 vCPUs (Intel Xeon).", "r²SCAN single point in our DFT code, 3 runs (652 to 653 atoms): 261 to 518 s each on 32 vCPUs (AMD EPYC).", "r²SCAN band edges of a bulk crystal in our DFT code, 2 runs (2 atoms): 4 to 5 s each on 16 vCPUs (AMD EPYC).", "HSE06 band edges of a bulk crystal in our DFT code (2 atoms): 6 s on 16 vCPUs (AMD EPYC)."]}